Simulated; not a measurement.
{"formula": "Tm2MgSe4", "space_group": "Fd-3m", "property": "lattice thermal conductivity", "of": {"temperature_K": 600}, "method": {"name": "the phonons' Boltzmann equation with three-phonon, four-phonon and isotope scattering, and wave-like tunnelling between branches, on forces from r²SCAN+rVV10", "program": "Our DFT code, phono3py 4.13 and FourPhonon 1.3, with our own scripts for the force constants", "known_error": "In our test of r²SCAN near 300 K on 44 crystals that are bonded in three dimensions, it lay typically 13% above single crystals' measured values and 50% above polycrystals', and one in ten was off by a factor of 2."}, "notes": ["The crystal is taken as perfectly ordered, and any mixing of its elements on one kind of site, as in a solid solution, would usually lower the conductivity, and greatly if their masses differ widely.", "The conductivity is a mean over directions, for the perfect lattice as it is at 0 K, whether or not that survives to this temperature.", "The force constants were fitted to the forces in 44 randomly displaced supercells, with Born charges found by perturbation theory in our DFT code with r²SCAN.", "The strongest bonds set the cubic forces' share, which says little of a loosely held atom.", "The carriers' medians are weighted by the heat that each mode carries, and that of the free path needn't be the product of the other two. These medians follow whichever modes still carry the heat, so more scattering can raise them.", "Branches are counted from the lowest at each wavevector.", "The phonons' mesh has 729 wavevectors, and a listed mode's share of the heat is that of all its equivalent wavevectors together. The modes nearest Γ also stand for the longer waves that the mesh misses, so their shares, and those of the lowest frequencies, depend on the mesh. The four-phonon rates are sampled at random, so the lifetime and share of a mode that is scattered mostly that way can be far off.", "Tunnelling between branches is in the conductivity, and is left out of the shares of the heat and of the medians.", "The 4f levels of Tm, which scatter phonons and hold heat in a real crystal, are left out.", "Wavevectors q are in the reciprocal axes of the conventional cell.", "Our tests of these vibrations against measurement had no crystal with a partly filled 4f shell in the core.", "The remaining notes are on the crystal's structure and ground state.", "Tm is calculated as trivalent, with its 4f electrons held in the core, so their moment and levels are left out. Its PAW file is pslibrary's, regenerated with an added f projector that was set by agreement with VASP.", "Tm's empty 4f level may really lie below the conduction band, and narrow the gap.", "The gap in r²SCAN+rVV10 is typically 20 to 30% too narrow, by our tests."], "caution": "The crystal's structure or ground state is in some doubt; see the notes after the results.", "values": {"conductivity_W_per_m_K": 2.5, "isotopically_pure_conductivity_W_per_m_K": 2.6, "conductivity_in_100_nm_grains_W_per_m_K": 1.6, "frequency_below_which_heat_is_carried_in_100_nm_grains_cm-1": {"50%": 40, "90%": 106}, "percent_of_heat_by_the_lowest_three_branches_in_100_nm_grains": 60, "lattice_thermal_diffusivity_mm2_per_s": 1.7, "isochoric_heat_capacity_MJ_per_m3_K": 1.53, "heat_carriers": {"median_free_path_nm": 56, "median_speed_km_per_s": 1.8, "median_lifetime_ps": 23, "percent_of_heat_capacity_that_carries_half_the_heat": 0.67}, "frequency_below_which_heat_is_carried_cm-1": {"50%": 28, "90%": 76}, "percent_of_heat_by_frequency_cm-1": {"0 to 20": 21, "20 to 40": 48, "40 to 60": 13, "60 to 80": 8, "80 to 100": 2, "100 to 120": 3, "over 120": 5}, "percent_of_heat_by_branch": {"1": 22, "2": 29, "3": 23, "4": 2, "5": 1, "6": 7, "7 to 42": 16}, "modes_that_carry_the_most_heat": [{"branch": 3, "at": "q = (1/9, 1/9, 1/9)", "equivalent_wavevectors": 8, "frequency_cm-1": 23, "speed_km_per_s": 4.0, "lifetime_ps": 74, "percent_of_heat": 10.9}, {"branch": 3, "at": "q = (2/9, 0, 0)", "equivalent_wavevectors": 6, "frequency_cm-1": 23, "speed_km_per_s": 3.5, "lifetime_ps": 54, "percent_of_heat": 4.4}, {"branch": 1, "at": "q = (1/9, 1/9, 1/9)", "equivalent_wavevectors": 8, "frequency_cm-1": 10, "speed_km_per_s": 1.7, "lifetime_ps": 150, "percent_of_heat": 4.1}, {"branch": 2, "at": "q = (1/9, 1/9, 1/9)", "equivalent_wavevectors": 8, "frequency_cm-1": 10, "speed_km_per_s": 1.7, "lifetime_ps": 150, "percent_of_heat": 4.1}, {"branch": 2, "at": "q = (2/9, 0, 0)", "equivalent_wavevectors": 6, "frequency_cm-1": 14, "speed_km_per_s": 2.1, "lifetime_ps": 120, "percent_of_heat": 3.4}, {"branch": 1, "at": "q = (2/9, 0, 0)", "equivalent_wavevectors": 6, "frequency_cm-1": 14, "speed_km_per_s": 2.1, "lifetime_ps": 120, "percent_of_heat": 3.4}, {"branch": 3, "at": "q = (1/3, 1/9, 1/9)", "equivalent_wavevectors": 24, "frequency_cm-1": 40, "speed_km_per_s": 3.1, "lifetime_ps": 18, "percent_of_heat": 3.3}, {"branch": 2, "at": "q = (2/9, 2/9, 0)", "equivalent_wavevectors": 12, "frequency_cm-1": 20, "speed_km_per_s": 2.1, "lifetime_ps": 67, "percent_of_heat": 3.2}], "heat_capacity_weighted_anharmonic_linewidth_percent_of_frequency": 3.0, "that_linewidth_without_four_phonon_scattering_percent": 2.0, "cubic_forces_at_classical_thermal_displacements_percent_of_harmonic": 28, "four_phonon_percent_of_heat_carrying_phonons_scattering": 18, "tunnelling_percent_of_conductivity": 8}, "structure": {"origin_choice": 2, "cell": {"a": 11.449}, "sites": [["Tm", "16c", 0, 0, 0], ["Mg", "8b", 0.375, 0.375, 0.375], ["Se", "32e", 0.2449, 0.2449, 0.2449]], "relaxed_in": "r²SCAN+rVV10", "starting_structure": "a calculated one from the Materials Project"}, "ground_state": {"method": "r²SCAN+rVV10", "program": "our DFT code", "energy_above_hull_meV_per_atom": 1, "magnetic_order_without_4f_moments": "none"}, "notes_on_the_results": {"notes": ["The conductivity would be 24% higher without four-phonon scattering, and unchanged in the relaxation-time approximation.", "Our own correction for the longest sound waves, which phono3py's mesh samples poorly, gives 14% of the conductivity.", "The grains' walls are taken to scatter every phonon. The conductivity in grains includes 0.19 W/(m K) of tunnelling, which was calculated again with the walls' scattering added to the modes' widths.", "Tunnelling isn't calculated again for the mean values without four-phonon scattering and with one isotope of each element, but is held at 0.21 W/(m K).", "By the fitted force constants, the lowest optical mode at Γ is 43 cm⁻¹, with 68% of its kinetic energy on Tm and 32% on Se; and the lowest mode of the waves that double the cell, at L, is 32 cm⁻¹, moving the atoms mostly across the wavevector, with 56% of its kinetic energy on Tm and 43% on Se. Under 40 cm⁻¹ the fit can be off by tens of cm⁻¹, and can hide a weak instability. A mode can be low because its atoms are heavy, so these shares needn't show which atom is held most loosely.", "A separate calculation of its harmonic spectrum, by frozen waves, found no imaginary mode at its own wavevectors.", "The remaining notes are on the crystal's structure and ground state.", "Learned potentials relaxed some other structures of this formula and put them higher, and DFT didn't calculate them, so one may still be lower."]}, "run_times": {"this_property": ["Drawing of randomly displaced supercells: 1 s on 4 vCPUs (AMD EPYC).", "Our DFT code, r²SCAN+rVV10 single point, 48 runs: from 6 s (42 atoms, 4 k-points) to 73 s (70 atoms, 12 k-points) on 16 vCPUs, summing to 20 min.", "Our DFT code, r²SCAN DFPT permittivity and Born charges with their ground state (14 atoms, 4×4×4 k-mesh, 6×6×6 k-mesh for the field's response in a reduced basis): 3.2 min on 16 vCPUs (AMD EPYC).", "phono3py and FourPhonon, phonon Boltzmann transport with three-phonon scattering and randomly sampled four-phonon processes, after a fit of force constants to given forces (14 atoms, 729 three-phonon q-points): 1.9 min on 16 vCPUs (AMD EPYC).", "Together these used 6.6 vCPU-hours."]}}